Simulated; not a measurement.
{"formula": "Cu2AlBSe4", "space_group": "I-4", "property": "band gap's change with temperature", "method": {"name": "the non-adiabatic theory of Allen, Heine and Cardona, with r²SCAN's electrons and harmonic phonons from displaced atoms in a supercell, and a learned potential's thermal expansion", "program": "VASP 6.6.1, with our DFT code for the Born charges, the electronic permittivity and the expansion's effect on the gap; UPET 0.3.1 for the learned potentials; phonopy 4.13.0 to test the phonons; and our own scripts for the force constants, the longest polar waves, Fröhlich's estimate and the expansion", "known_error": "In our tests on tetrahedral group IV, III–V and II–VI semiconductors, 12 slopes near 300 K were typically 12% off measurement, mostly too gentle, and 15 zero-point shifts 40% off (most against the values in Miglio et al., arXiv:2011.12765), mostly too large in size, but other crystals may err far more: in LiH the method missed nearly all of the gap's measured fall from 0 to 300 K."}, "notes": ["Each shift, and each change of the cell, is from the static crystal, whose atoms are at rest. A band edge's shift is positive upward in energy. The edges' wave vectors are the ground state's, and a real or warm crystal may order its valleys otherwise. Excitons, spin–orbit coupling and the phonons' anharmonicity are left out.", "The thermal expansion is by the quasi-harmonic approximation to first order, in the learned potential PET-OMAD, on a structure that the potential relaxed and DFT didn't. Its strains are put on the cell that is given, and DFT gives their effect on the gap.", "Such potentials' expansions are typically 10 to 20% off measurement, and sometimes far more, and they often err on which axis expands more.", "The phonons were calculated in one supercell, of 64 atoms and with one wave vector for its electrons, and interpolated to a mesh of 18×18×18, with a correction for longer polar waves.", "The interpolation has the atoms' dipoles but not their quadrupoles, which overstates the piezoelectric coupling to sound, and can steepen the gap's fall by a few hundredths of a meV/K.", "The real gap of some compounds of Cu widens with warming. If this is such a crystal, even the slope's sign may be wrong. After our tests, and with our DFT code, this method gave PbTe +0.03 meV/K in all and −0.08 at a fixed lattice, against a measured +0.3 to +0.5 (quoted in arXiv:1809.02643).", "Fröhlich's binding, αħω, is what the field of the polar phonons alone would give a carrier at its band edge, and is only for comparison. Its mass is the square of the mean of √m over directions and over the edge's bands, a polar phonon's energy from the edge.", "The gap at 300 K is the ground state's gap plus the shift, so it has that gap's error.", "The remaining notes are on the crystal's structure and ground state.", "r²SCAN puts Cu's and Ag's filled d levels too high, so such a compound's gap is typically 0.6 to 1.1 eV too narrow, and can close."], "values": {"slope_at_300_K_meV_per_K": -0.37, "zero_point_shift_meV": -93, "shift_at_300_K_meV": -159, "change_from_0_to_300_K_meV": -66, "band_gap_at_300_K_in_r²SCAN_eV": 1.67, "by_vibrations_at_a_fixed_lattice": {"slope_at_300_K_meV_per_K": -0.18, "zero_point_shift_meV": -52, "shift_at_300_K_meV": -85}, "by_thermal_expansion": {"slope_at_300_K_meV_per_K": -0.19, "zero_point_shift_meV": -41, "shift_at_300_K_meV": -74}, "valence_edge_at_a_fixed_lattice": {"at": "Γ", "slope_at_300_K_meV_per_K": -0.02, "zero_point_shift_meV": 17, "shift_at_300_K_meV": 8}, "conduction_edge_at_a_fixed_lattice": {"at": "Γ", "slope_at_300_K_meV_per_K": -0.2, "zero_point_shift_meV": -35, "shift_at_300_K_meV": -77}, "frohlich_coupling": {"hole": 0.35, "electron": 0.16}, "frohlich_binding_meV": {"hole": 15, "electron": 7}, "frohlich_mass_m_e": {"hole": 0.74, "electron": 0.16}, "mean_electronic_permittivity": 7.8, "mean_static_permittivity": 9.5, "mean_polar_phonon_meV": 43, "mean_phonon_meV": 28, "rms_displacement_along_one_axis_pm": {"B": {"0 K": 5.9, "300 K": 8.7}, "Al": {"0 K": 5.1, "300 K": 8.8}, "Cu": {"0 K": 5.1, "300 K": 11.6}, "Se": {"0 K": 4.0, "300 K": 8.3}}, "volume_change_in_a_learned_potential_percent": {"0 K": 0.65, "300 K": 1.18}, "axes_change_at_300_K_in_a_learned_potential_percent": {"a": 0.32, "c": 0.54}}, "structure": {"cell": {"a": 5.424, "c": 10.442}, "sites": [["Cu", "2a", 0, 0, 0], ["Cu", "2c", 0, 0.5, 0.25], ["Al", "2b", 0, 0, 0.5], ["B", "2d", 0, 0.5, 0.75], ["Se", "8g", 0.222, 0.2754, 0.8645]], "relaxed_in": "r²SCAN", "starting_structure": "a calculated one from the Open Quantum Materials Database"}, "ground_state": {"method": "r²SCAN", "program": "our DFT code", "energy_above_hull_meV_per_atom": 35, "band_gap_eV": 1.83, "magnetic_order": "none"}, "notes_on_the_results": {"notes": ["A second learned potential, PET-MAD, gives its own expansion, likewise of a structure that it relaxed, which moves the gap by −37 meV at 0 K and −70 meV at 300 K, with a slope of −0.175 meV/K.", "Halving that mesh moves the shifts at 0 and 300 K by 4 and 0 meV, and the slope by 0.02 meV/K.", "In VASP's runs for the vibrations, the gap between the wave vectors of the ground state's edges is 1.84 eV before any shift."]}, "run_times": {"this_property": ["Our DFT code, r²SCAN single point, 8 runs (8 atoms): from 10 s (5×5×5 k-mesh) to 14 s (245 k-points) on 4 vCPUs (AMD EPYC), summing to 1.7 min.", "Our DFT code, r²SCAN DFPT permittivity and Born charges with their ground state (8 atoms, 5×5×5 k-mesh, further k-points of its own for the field's response): 18 s on 16 vCPUs (AMD EPYC).", "The learned potential PET-OMAD, relaxation, and quasi-harmonic phonons in supercells (8-atom unit cell): 3.3 min on 4 vCPUs (AMD EPYC).", "Our DFT code, r²SCAN single point with band energies, 7 runs (8 atoms, 75 k-points, bands at 24 k-points): 9 to 10 s each on 4 vCPUs (AMD EPYC), summing to 68 s.", "The learned potential PET-MAD, relaxation, and quasi-harmonic phonons in supercells (8-atom unit cell): 2.1 min on 4 vCPUs (AMD EPYC).", "Our DFT code, r²SCAN single point with band energies (8 atoms, 75 k-points, bands at 5 k-points): 7 s on 4 vCPUs (AMD EPYC)."]}}